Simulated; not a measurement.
{"formula": "VRu", "space_group": "Pm-3m", "property": "lattice thermal conductivity", "of": {"temperature_K": 600}, "method": {"name": "the phonons' Boltzmann equation with three-phonon, four-phonon and isotope scattering but none by electrons or spins, and wave-like tunnelling between branches, on forces from r²SCAN", "program": "The DFT code, phono3py 4.13 and FourPhonon 1.3, with our own scripts for the force constants", "known_error": "In our test on six metals, against the lattice's part in published calculations that have the electrons' scattering, three came within 15% and three were about 2 to 4 times too high, and four carbides and nitrides that we checked for their high values were 4 to 9 times too high."}, "notes": ["The conductivity is a mean over directions, for the perfect lattice as it is at 0 K, whether or not that survives to this temperature.", "The force constants were fitted to the forces in 72 randomly displaced supercells, without the long-range forces of Born charges, which need a gap.", "The forces are those of the ferromagnetic state that was calculated, at 0 K. Heat that the spins carry is left out, and so is their scattering of phonons. That scattering would lower the lattice's part, above all where the spins are disordered.", "In r²SCAN the crystal has no gap, or one of under 0.1 eV. Heat that electrons carry, which is most of a good metal's, is left out, and so is their scattering of phonons. In our test, InAs, InSb and black phosphorus, whose calculated gaps are under 0.1 eV, came within 13% of their measured conductivities. Cu, TiC and θ-TaN came within 15% of the lattice's part in published calculations that have that scattering, but W was 4 times as high. Al was about 2 to 3.5 times as high as published even without it. TiN, HfN, TaC and NbC, which were checked for their high values, were 4 to 9 times as high as published lattice parts.", "The strongest bonds set the cubic forces' share, which says little of a loosely held atom.", "The carriers' medians are weighted by the heat that each mode carries, and that of the free path needn't be the product of the other two. These medians follow whichever modes still carry the heat, so more scattering can raise them.", "Branches are counted from the lowest at each wavevector.", "The phonons' mesh has 9,261 wavevectors, and a listed mode's share of the heat is that of all its equivalent wavevectors together. The modes nearest Γ also stand for the longer waves that the mesh misses, so their shares, and those of the lowest frequencies, depend on the mesh. The four-phonon rates are sampled at random, so the lifetime and share of a mode that is scattered mostly that way can be far off.", "Tunnelling between branches is in the conductivity, and is left out of the shares of the heat and of the medians. Tunnelling isn't calculated again for any figure in grains, with one isotope or without four-phonon scattering.", "The grains' walls are taken to scatter every phonon.", "The heat capacity and the diffusivity too are the vibrations' alone.", "The supercells' electrons are smeared by 0.2 eV, which weakens any anomaly that comes from the Fermi surface.", "Wavevectors q are in the reciprocal axes of the conventional cell.", "The remaining notes are on the crystal's structure and ground state.", "A real form can lie above another if it is made at high pressure or temperature. DFT can also misrank two forms, as r²SCAN puts rutile above anatase, and hcp Co above bcc.", "r²SCAN can give a metal moments that are too large, or that the real one lacks, and can choose the wrong order."], "structure": {"cell": {"a": 2.996}, "sites": [["V", "1a", 0, 0, 0], ["Ru", "1b", 0.5, 0.5, 0.5]], "relaxed_in": "r²SCAN", "starting_structure": "a measured one from the Crystallography Open Database"}, "values": {"conductivity_W_per_m_K": 7.5, "isotopically_pure_conductivity_W_per_m_K": 7.6, "conductivity_in_100_nm_grains_W_per_m_K": 6.6, "lattice_thermal_diffusivity_mm2_per_s": 2.5, "isochoric_heat_capacity_MJ_per_m3_K": 3.03, "heat_carriers": {"median_free_path_nm": 4.7, "median_speed_km_per_s": 2.4, "median_lifetime_ps": 2.1, "percent_of_heat_capacity_that_carries_half_the_heat": 12}, "frequency_below_which_heat_is_carried_cm-1": {"50%": 120, "90%": 226}, "percent_of_heat_by_frequency_cm-1": {"0 to 25": 4, "25 to 50": 8, "50 to 75": 12, "75 to 100": 14, "100 to 125": 15, "125 to 150": 12, "150 to 175": 7, "175 to 200": 11, "200 to 225": 7, "225 to 250": 5, "over 250": 5}, "percent_of_heat_by_branch": {"1": 20, "2": 26, "3": 26, "4": 13, "5": 9, "6": 6}, "modes_that_carry_the_most_heat": [{"branch": 3, "at": "q = (1/21, 1/21, 0)", "equivalent_wavevectors": 12, "frequency_cm-1": 47, "speed_km_per_s": 5.9, "lifetime_ps": 16, "percent_of_heat": 2.5}, {"branch": 3, "at": "q = (2/21, 1/21, 0)", "equivalent_wavevectors": 24, "frequency_cm-1": 71, "speed_km_per_s": 5.2, "lifetime_ps": 9.7, "percent_of_heat": 1.8}, {"branch": 3, "at": "q = (2/21, 1/21, 1/21)", "equivalent_wavevectors": 24, "frequency_cm-1": 77, "speed_km_per_s": 4.9, "lifetime_ps": 10, "percent_of_heat": 1.7}, {"branch": 3, "at": "q = (1/21, 0, 0)", "equivalent_wavevectors": 6, "frequency_cm-1": 33, "speed_km_per_s": 6.1, "lifetime_ps": 15, "percent_of_heat": 1.4}, {"branch": 2, "at": "q = (1/21, 0, 0)", "equivalent_wavevectors": 6, "frequency_cm-1": 18, "speed_km_per_s": 3.3, "lifetime_ps": 47, "percent_of_heat": 1.3}, {"branch": 1, "at": "q = (1/21, 0, 0)", "equivalent_wavevectors": 6, "frequency_cm-1": 18, "speed_km_per_s": 3.3, "lifetime_ps": 47, "percent_of_heat": 1.3}, {"branch": 3, "at": "q = (1/21, 1/21, 1/21)", "equivalent_wavevectors": 8, "frequency_cm-1": 57, "speed_km_per_s": 5.7, "lifetime_ps": 14, "percent_of_heat": 1.1}, {"branch": 2, "at": "q = (1/21, 1/21, 0)", "equivalent_wavevectors": 12, "frequency_cm-1": 25, "speed_km_per_s": 3.3, "lifetime_ps": 23, "percent_of_heat": 1.1}], "heat_capacity_weighted_anharmonic_linewidth_percent_of_frequency": 2.5, "cubic_forces_at_classical_thermal_displacements_percent_of_harmonic": 20, "four_phonon_percent_of_heat_carrying_phonons_scattering": 19, "tunnelling_percent_of_conductivity": 2}, "ground_state": {"method": "r²SCAN", "program": "dft", "energy_above_hull_meV_per_atom": 17, "magnetic_order": "ferromagnetic"}, "notes_on_the_results": {"notes": ["The conductivity would be 27% higher without four-phonon scattering, and 6% lower in the relaxation-time approximation.", "Our own correction for the longest sound waves, which phono3py's mesh samples poorly, gives 4% of the conductivity.", "A separate calculation of its harmonic spectrum, by frozen waves, found no imaginary mode at its own wavevectors.", "The remaining notes are on the crystal's structure and ground state.", "The crystal's relaxation began in space group P4/mmm with 2 atoms in the primitive cell, and ended within 0.03 Å of the higher symmetry of space group Pm-3m.", "Another structure of this formula, one from OQMD in space group Pmma, lies 6 meV per atom below the crystal."]}, "run_times": {"this_property": ["Drawing of randomly displaced supercells: 1 s on 4 vCPUs (AMD EPYC).", "r²SCAN single point, 76 runs (spin-polarised): from 19 s (16 atoms, 72 k-points) to 1.9 min (30 atoms, 100 k-points) on 16 vCPUs, summing to 59 min.", "phono3py and FourPhonon, phonon Boltzmann transport with three-phonon scattering and randomly sampled four-phonon processes, after a fit of force constants to given forces (2 atoms, 9,261 three-phonon q-points): 2.6 min on 16 vCPUs (AMD EPYC).", "Together these used 16 vCPU-hours."]}}